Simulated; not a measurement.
{"formula": "V3Rh3Pt2", "space_group": "Immm", "property": "orbital make-up of the electronic states", "method": {"name": "r²SCAN, with Löwdin's projections of the states", "program": "our DFT code", "known_error": "In our tests on 61 crystals, our DFT code and VASP agreed within 0.05 eV on a centre and 1 point on a share nine times in ten, but another choice of orbitals often changes a share by 10 to 60% of itself, and typically moves a centre by 0.1 eV, or by 0.3 for an early metal's d and 0.7 for a metal's p."}, "notes": ["Our DFT code projects the states on free atoms' orbitals, made orthogonal by Löwdin's method, and our own script averages over energy, so counts and shares are approximate.", "A shell's centre is the mean energy of the middle 80% of its filled states, over all its element's atoms, and its marks are the means around their 10% and 90% points. Its count includes its share of the bonds, so a formally empty shell has one too.", "Energies are from the Fermi level, and states are counted down to −12 eV, or −17 for V 3d. A shell may have gaps between its marks, so its centre is a mean and needn't be a level. Weight in a distant band can pull a mark far out, and the centre too.", "Densities of states are of both spins, and are converged to about 5%, except beside narrow peaks and in dips. Those at the Fermi level are averaged over about 0.1 eV, so beside a steep edge they take in its tail.", "The rest of the states lies in shells that aren't named, such as most elements' outer s, or in no orbital, as between the atoms. Most metals' empty p shells aren't projected on, so their neighbours' counts and shares take in part of that weight.", "These states are calculated without spin–orbit coupling, which would split Pt 5d.", "The remaining notes are on the crystal's structure and ground state.", "r²SCAN can give a metal moments that are too large, or that the real one lacks, and can choose the wrong order."], "caution": "The crystal's structure or ground state is in some doubt; see the notes after the results.", "structure": {"cell": {"a": 3.714, "b": 3.861, "c": 15.484}, "sites": [["V", "2a", 0, 0, 0], ["V", "4j", 0.5, 0, 0.3762], ["Rh", "2c", 0.5, 0.5, 0], ["Rh", "4j", 0.5, 0, 0.1202], ["Pt", "4i", 0, 0, 0.2537]], "relaxed_in": "r²SCAN", "starting_structure": "a calculated one from the Alexandria database"}, "values": {"filled_shells": {"V 3d": {"electrons_per_atom": 3.8, "centre_eV": -2.08, "lower_mark_eV": -4.9, "upper_mark_eV": -0.3}, "Rh 4d": {"electrons_per_atom": 8.2, "centre_eV": -3.11, "lower_mark_eV": -5.2, "upper_mark_eV": -1.1}, "Pt 5d": {"electrons_per_atom": 8.9, "centre_eV": -4.13, "lower_mark_eV": -6.3, "upper_mark_eV": -1.5}}, "states_at_the_fermi_level_per_eV_per_atom": 0.65, "mean_states_per_eV_per_atom_in_ranges_from_the_fermi_level": {"−1.5 to 0 eV": 0.99, "−0.3 to 0 eV": 0.75, "0 to 0.3 eV": 0.8, "0 to 1.5 eV": 1.12}, "shares_at_the_fermi_level_percent": {"V 3d": 56, "Rh 4d": 22, "Pt 5d": 10, "the rest": 11}, "states_at_the_fermi_level_per_eV_per_atom_of_its_element": {"V 3d": 0.98, "Rh 4d": 0.39, "Pt 5d": 0.27}}, "ground_state": {"method": "r²SCAN", "program": "our DFT code", "energy_above_hull_meV_per_atom": 84, "magnetic_order": "antiferromagnetic"}, "notes_on_the_results": {"notes": ["Within 1.5 eV of the Fermi level the density of states, per eV and atom and averaged over about 0.1 eV, is highest (1.39) at +1.10 eV. Within 1.5 eV of the Fermi level it is lowest (0.65) at the Fermi level.", "The remaining notes are on the crystal's structure and ground state.", "In its magnetic order, a distortion shifts atoms by up to 0.01 Å, which is averaged out in the structure that is given."]}, "run_times": {"this_property": ["Our DFT code, r²SCAN single point with density of states (32 atoms, 10×10×10 k-mesh, 18×18×18 k-mesh for the density of states, spin-polarised): 52 min on 32 vCPUs (Intel Xeon)."]}}